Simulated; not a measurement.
{"formula": "VMnNi14", "space_group": "P4/mmm", "property": "magnetocrystalline anisotropy and orbital moments", "method": {"name": "r²SCAN with spin–orbit coupling, in the projected form, by second variation, summed by tetrahedra", "program": "dft", "known_error": "On 20 ferromagnetic metals in our tests, given their measured structures and orders, it had the measured easy direction for 16 and the anisotropy constant within a factor of two for 10, but another order can reverse its sign. r²SCAN has no unique form for spins that can tilt. On 60 random magnets with small cells, in the DFT code but with smearing, older PAW data and coarser k-meshes, the spin–orbit part in its multicollinear form, which we trust less, differed from the projected form's by a median of 21%, and had the other sign for 6. In the projected form, second variation came within 10% of self-consistent runs for 56 of the 58 of those that had both."}, "notes": ["The anisotropy field is 2K/M, the magnetic hardness is √(K/μ₀M²), and the bound on the energy product is for a coercivity as large as that field.", "The anisotropy is for 0 K, and includes the dipolar energy. We haven't tested the orbital moments against measurements.", "The remaining notes are on the crystal's structure and ground state.", "r²SCAN can give a metal moments that are too large, or that the real one lacks, and can choose the wrong order."], "structure": {"cell": {"a": 4.962, "c": 7.015}, "sites": [["V", "1a", 0, 0, 0], ["Mn", "1c", 0.5, 0.5, 0], ["Ni", "1b", 0, 0, 0.5], ["Ni", "1d", 0.5, 0.5, 0.5], ["Ni", "2e", 0, 0.5, 0.5], ["Ni", "2f", 0, 0.5, 0], ["Ni", "8r", 0.2484, 0.2484, 0.2532]], "relaxed_in": "r²SCAN", "starting_structure": "a calculated one from the Alexandria database"}, "values": {"anisotropy_constant_MJ_per_m3": 0.66, "anisotropy_energy_meV_per_magnetic_atom": 0.051, "easy_axis": "c", "direction_is_clear_of_the_k_point_error": true, "anisotropy_field_T": 2.3, "magnetic_hardness_parameter": 1.24, "bound_on_the_energy_product_kJ_per_m3": 107, "spin_magnetisation_T": 0.73, "orbital_moments_μB": {"spins along c": {"V": -0.017, "Mn": 0.015, "Ni1": 0.079, "Ni2": 0.079, "Ni3": 0.043, "Ni4": 0.021, "Ni5": 0.039}, "spins along a": {"V": -0.011, "Mn": 0.016, "Ni1": 0.076, "Ni2": 0.075, "Ni3": 0.048, "Ni4": 0.024, "Ni5": 0.035}}}, "ground_state": {"method": "r²SCAN", "program": "dft", "energy_above_hull_meV_per_atom": 32, "magnetic_order": "ferrimagnetic"}, "notes_on_the_results": {"notes": ["In the calculated order, spins are parallel out to 2.47 Å, and opposed in all of the Ni5–V pairs at 2.49 Å and in none of the Ni5–Ni5 pairs at 2.50 Å. That leaves out the Ni atoms with smaller moments. An element's sites are numbered as they come in the structure. The real crystal's pattern can be another.", "Spin–orbit coupling is added to the collinear state by second variation. In r²SCAN the spin moments within atomic spheres are V −0.91, Mn 3.56, Ni1 0.89, Ni2 0.76, Ni3 0.78, Ni4 0.46, Ni5 0.62 μB. The magnetic atoms are taken to be those of V, Mn, Ni1, Ni2, Ni3 and Ni5.", "The easy axis is c. Spins at right angles to it, along a, cost 0.051 meV per magnetic atom more, so K = 0.66 MJ/m³, to within about 0.14 from the k-points and how they are summed.", "In meV per magnetic atom, the energy along a less that along c is made of +0.0273 from spin–orbit coupling in second variation with smearing, +0.0220 from removing the smearing and +0.0016 from the dipolar fields between the atoms (without a sample's shape). Half the change in each element's spin–orbit energy is V +0.0011, Mn +0.0000, Ni +0.0259. That splits what two elements cause together equally between them, and would add up to the first part if second order were exact. The shares leave out what removing the smearing adds, so they are at best a rough guide to which element causes the anisotropy.", "Orbital moments are means over a site's atoms, projected on orthogonalised (Löwdin) atomic orbitals, in second variation, and positive where parallel to the atom's spin.", "The dipolar part is summed over the spin density of the run without spin–orbit coupling. It leaves out each atom's field on itself, taking an atom to be all the points that lie nearest to it.", "In its projected form, r²SCAN sees the spin density only along the direction that is being tested, so a tilt of the spins away from that direction has no exchange field.", "By the DFT code's own check, the state without spin–orbit coupling may be unstable. No lower one was sought, and it could have another anisotropy.", "The finest k-mesh has 5,832 points. The directions' energies are summed on it by tetrahedra, which have no smearing but converge more slowly with the k-mesh. The density, the spin and orbital moments and the elements' shares have a Gaussian smearing of 0.1 eV. The PAW data and the cutoff, of 528 eV, are the defaults of the DFT code."]}, "run_times": {"this_property": ["r²SCAN single point (16 atoms, 216 k-points, spin-polarised): 37 s on 8 vCPUs (Intel Xeon).", "NumPy and SciPy, dipolar sum over the spin density: 9 s on 8 vCPUs (Intel Xeon).", "r²SCAN single point with force-theorem magnetic anisotropy, continued from the converged state, 2 runs (16 atoms, 216 k-points, spin-polarised): 7.6 min (1,728-point k-mesh for the non-self-consistent bands) and 15 min (5,832-point k-mesh for the non-self-consistent bands) on 8 vCPUs (Intel Xeon).", "Together these used 3.2 vCPU-hours."]}}